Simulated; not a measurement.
{"formula": "LiLa4NiO8", "space_group": "Cmmm", "property": "quasiparticle band gap", "method": {"name": "G₀W₀ from r²SCAN, without phonons or spin–orbit coupling, but for the values that name the coupling", "program": "VASP 6.6.1", "known_error": "In our tests on 16 magnetic insulators of 3d metals, G₀W₀ from r²SCAN missed the measured gap, mostly an optical one, by 0.35 eV on average and by 1.1 at worst, and was usually too narrow."}, "notes": ["The d orbitals of Ni are filled as in the ground state, but neither r²SCAN nor G₀W₀ has a U.", "Whether the gap is direct is judged in the zone of the magnetic cell, which is twice as large as the crystal's primitive cell and folds its bands.", "In our tests from r²SCAN on three crystals with straight Ni–O–Ni or Ni–F–Ni links, finding the basis's effect with parallel spins left the gap 0.2 to 0.35 eV too narrow.", "Excitations within a partly filled d shell can absorb light far below this gap.", "VASP gives the quasiparticle levels, in the ground state's magnetic order, and our own scripts extrapolate them in k-points and basis and interpolate them between k-points.", "The remaining notes are on the crystal's structure and ground state.", "r²SCAN+U can choose the wrong magnetic order, or give one to a crystal that really has none."], "caution": "Some of these results are doubtful; see the notes after them.", "structure": {"cell": {"a": 5.312, "b": 12.866, "c": 5.315}, "sites": [["Li", "2a", 0, 0, 0], ["La", "4i", 0, 0.3628, 0], ["La", "4j", 0, 0.1364, 0.5], ["Ni", "2c", 0.5, 0, 0.5], ["O", "4i", 0, 0.1799, 0], ["O", "4j", 0, 0.3244, 0.5], ["O", "8o", 0.2543, 0, 0.2565]], "relaxed_in": "r²SCAN+U (U = 2.4 eV on Ni)", "starting_structure": "a calculated one from the Materials Project"}, "values": {"band_gap_eV": 2.93, "gap_type": "direct, or nearly so", "least_direct_gap_eV": 2.93, "numerical_error_eV": 0.21, "band_gap_with_spin_orbit_eV": 2.92, "band_gap_in_r²SCAN_eV": 1.9, "quasiparticle_weight_at_valence_top": 0.72, "quasiparticle_weight_at_conduction_bottom": 0.71}, "ground_state": {"method": "r²SCAN+U", "program": "our DFT code", "energy_above_hull_meV_per_atom": 0, "band_gap_eV": 2.14, "magnetic_order": "antiferromagnetic"}, "notes_on_the_results": {"notes": ["Other k-points, in another valley or along a flat band, lie so near an edge in energy that whether the gap is direct is too close to tell.", "By their charge within the atoms' spheres, the states at the top are 44% O p and 39% Ni d, and those at the bottom 48% Ni d and 37% O p. In these runs r²SCAN's own gap is 1.90 eV, and these two states lie 1.95 eV apart in it. The electrons' permittivity ε∞, in the RPA on r²SCAN's orbitals, is 4.9 on the finest mesh. The quasiparticles' weights Z are 0.72 at the top and 0.71 at the bottom.", "Convergence: meshes of 2 and 8 k-points, with the screening and the empty bands cut off at 100 eV, put the two edge states 3.39 eV apart. Extrapolating the mesh changes that by 0.00 eV, and extrapolating the basis by −0.47 eV. These steps are numerical, and only their sum is G₀W₀'s gap. The basis's effect was found on a coarse mesh, in the chemical cell with parallel spins, with cutoffs of up to 320 eV, and carried to these states by a fit on their orbitals. The gap's numerical error is about ±0.21 eV, mostly from the basis.", "With spin–orbit coupling and the spins along c, the gap is 2.92 eV. The shifts are those of like states in self-consistent r²SCAN+U, at the edges' k-points and others near them in energy. That run has a U of 4 eV, starts from the collinear filling of the d orbitals, and tries no other."]}, "run_times": {"this_property": ["VASP, G₀W₀@r²SCAN quasiparticle energies with ground states in r²SCAN+U and r²SCAN, 2 runs (100 eV screening cutoff, spin-polarised): 4.6 min (14 atoms, 4 k-points, 464 bands) and 17 min (28 atoms, 2 k-points, 944 bands) on 16 vCPUs.", "VASP, G₀W₀@r²SCAN quasiparticle energies with ground states in r²SCAN+U and r²SCAN, 3 runs (spin-polarised): from 25 min (14 atoms, 4 k-points, 1,792 bands, 260 eV screening cutoff) to 57 min (28 atoms, 2×2×2 k-mesh, 928 bands, 100 eV screening cutoff) on 32 vCPUs, summing to 2.0 h.", "VASP, r²SCAN+U band energies with and without spin–orbit coupling, including ground states in r²SCAN+U and r²SCAN (28 atoms, 1 k-point, spin-polarised): 38 min on 16 vCPUs (AMD EPYC).", "Together these used 81 vCPU-hours."]}}